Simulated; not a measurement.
{"material": "AlN with Mg on 12.5% of the cation sites and Hf on 12.5% of the cation sites, with the dopants in quasi-random arrangement 3, stress-free", "wanted": "its permittivity, stiffness and piezoelectric constants", "series": ["AlN with 6 Mg on cation sites and 6 Hf on cation sites, in a cell of 48 formula units, stress-free: the dopants' arrangement changes", "AlN with n Mg on cation sites and n Hf on cation sites, in a cell of 48 formula units, with the dopants in quasi-random arrangement 3, stress-free: the number n changes"], "method": "Plane-wave PAW DFT in our DFT code, at 0 K, in a neutral periodic cell of 48 formula units, Al36Mg6Hf6N48, with a smooth cutoff centred at 570 eV (510 in HSE06). Structures were searched with the learned potential PET-MAD, and relaxed on the forces of r²SCAN+rVV10. The cations are in one fixed quasi-random arrangement. The cell's a and c are relaxed, and it keeps its hexagonal shape. Values in r²SCAN, PBEsol, LDA and HSE06 are each relaxed again in that functional, on its own lattice. Gaps are between the last filled and the first empty level on four k-points that include Γ, after a search for lower electronic states. Optical permittivities and Born charges are by perturbation theory, on k-points that our DFT code refines. The ions' harmonic response, the stiffness and the Berry phases are by finite differences on the k-point (¼, ¼, ¼), and in HSE06 on those four points.", "definitions": "Permittivities are relative and at fixed strain, stiffnesses are at fixed field, and piezoelectric constants are the proper ones. All are those of one domain, with no part from moving walls, hopping defects or a change of phase. Axis 3 is c, from a cation to the anion that it bonds along c, and the tensors are averaged about it. d33f = e33/C33 and e31f = e31 − e33·C13/C33 are a clamped film's, kt² = e33²/(e33² + ε₀·ε33·C33), and the sound speed is the longitudinal one at open circuit. The effective polar frequency is that at which one vibration with all the Born charges' strength would give the ions' part of the permittivity. The shifts are means along axis 3, for a field or a strain along it, and linearity is tested only there. Coordinations are Hoppe's effective ones.", "known_errors": ["Mean errors of r²SCAN+rVV10 against measurements at room temperature, with marks that were set beforehand: undoped wurtzites' stiffness, 5% on 15 values (mark 10%); undoped wurtzites' piezoelectric constants, 17% on 6 values (mark 20%); undoped wurtzites' static permittivity, 8% on 5 values (mark 15%); AlScN's stiffness, 5% on 14 values (mark 10%) and 8% on 6 changes with doping (mark 50%); AlScN's piezoelectric constants e, 10% on 11 values (mark 20%) and 22% on 2 changes with doping (mark 50%); AlScN's piezoelectric constants d, 13% on 7 values (mark 30%); d33 in wurtzite alloys other than AlScN, 57% on 4 values (mark 30%), which misses; their gain in d33, 37% on 6 changes with doping (mark 50%); AlN alloys' coupling, 36% on 7 values (mark 30%) and 65% on 2 changes with doping (mark 50%), which misses; AlN alloys' sound speed, 6% on 5 values (mark 7%) and 20% on 3 changes with doping (mark 50%); AlN alloys' static permittivity, 19% on 8 values (mark 20%); wurtzites' optical permittivity, 12% on 11 values (mark 10%) and 37% on 5 changes with doping (mark 50%), which misses.", "For AlN and its alloys alone, the sizes were off by these amounts: static permittivity −35 to +15% (9 values); constants e −13 to +24% (14 values); constants d −22 to +28% (9 values); coupling −4 to +94% (7 values); stiffness −16 to +14% (19 values); optical permittivity −6 to −3% (3 values).", "Most alloys' measured values are films' or resonators', and laboratories differ by up to about half, so that error may not all be the method's. Strained films, GaN's piezoelectric constants and hosts other than AlN, GaN and ZnO weren't checked against measurements.", "Against denser k-meshes, in three alloys, the semilocal permittivities, stiffnesses and e33 moved by 0.2% at most, and the shears' e by under 2%.", "In 8 polar cells VASP, along our DFT code's patterns of shifts, differed on average by 12.6% in the ions' part of ε33, 1.2% in e33 and 0.3% in C33.", "In 12 nitride alloys, the standard deviation between two or three quasi-random arrangements was 0 to 8% in e33, 1 to 12% in d33f and 0 to 5% in ε33."], "phases": {"wurtzite": {"static_permittivity_33": {"r²SCAN+rVV10": 10.94, "r²SCAN": 10.94, "PBEsol": 11.74, "LDA": 11.48, "HSE06": 10.99}, "static_permittivity_11": {"r²SCAN+rVV10": 8.52, "r²SCAN": 8.55, "PBEsol": 9.07, "LDA": 8.88, "HSE06": 8.46}, "optical_permittivity_33": {"r²SCAN+rVV10": 4.84, "r²SCAN": 4.82, "PBEsol": 5.3, "LDA": 5.21, "HSE06": 4.69}, "optical_permittivity_11": {"r²SCAN+rVV10": 4.61, "r²SCAN": 4.59, "PBEsol": 5.03, "LDA": 4.95, "HSE06": 4.48}, "e33_C_per_m2": {"r²SCAN+rVV10": 2.12, "r²SCAN": 2.04, "PBEsol": 2.2, "LDA": 2.3, "HSE06": 2.15}, "e31_C_per_m2": {"r²SCAN+rVV10": -0.68, "r²SCAN": -0.65, "PBEsol": -0.71, "LDA": -0.74, "HSE06": -0.68}, "e15_C_per_m2": {"r²SCAN+rVV10": -0.29, "r²SCAN": -0.28, "PBEsol": -0.31, "LDA": -0.32, "HSE06": -0.29}, "d33_pm_per_V": {"r²SCAN+rVV10": 12.3, "r²SCAN": 11.6, "PBEsol": 14.6, "LDA": 14.9, "HSE06": 12.7}, "d31_pm_per_V": {"r²SCAN+rVV10": -4.6, "r²SCAN": -4.3, "PBEsol": -5.5, "LDA": -5.6, "HSE06": -4.7}, "d15_pm_per_V": {"r²SCAN+rVV10": -2.8, "r²SCAN": -2.6, "PBEsol": -3.2, "LDA": -3.2, "HSE06": -2.7}, "d33f_pm_per_V": {"r²SCAN+rVV10": 8.0, "r²SCAN": 7.68, "PBEsol": 9.13, "LDA": 9.18, "HSE06": 8.26}, "e31f_C_per_m2": {"r²SCAN+rVV10": -1.66, "r²SCAN": -1.57, "PBEsol": -1.81, "LDA": -1.91, "HSE06": -1.69}, "thickness_coupling_kt2_percent": {"r²SCAN+rVV10": 14.9, "r²SCAN": 13.9, "PBEsol": 16.2, "LDA": 17.2, "HSE06": 15.4}, "C33_GPa": {"r²SCAN+rVV10": 265, "r²SCAN": 266, "PBEsol": 241, "LDA": 250, "HSE06": 261}, "C11_GPa": {"r²SCAN+rVV10": 334, "r²SCAN": 333, "PBEsol": 312, "LDA": 327, "HSE06": 333}, "C12_GPa": {"r²SCAN+rVV10": 140, "r²SCAN": 137, "PBEsol": 136, "LDA": 144, "HSE06": 140}, "C13_GPa": {"r²SCAN+rVV10": 122, "r²SCAN": 120, "PBEsol": 120, "LDA": 128, "HSE06": 123}, "C44_GPa": {"r²SCAN+rVV10": 105, "r²SCAN": 105, "PBEsol": 96, "LDA": 100, "HSE06": 106}, "sound_speed_along_c_km_per_s": {"r²SCAN+rVV10": 8.37, "r²SCAN": 8.36, "PBEsol": 8.07, "LDA": 8.17, "HSE06": 8.33}, "gap_eV": {"r²SCAN+rVV10": 3.17, "r²SCAN": 3.19, "PBEsol": 2.72, "LDA": 2.7, "HSE06": 4.01}, "lattice_constants_A": {"r²SCAN+rVV10": [3.202, 5.018], "r²SCAN": [3.206, 5.029], "PBEsol": [3.211, 5.02], "LDA": [3.185, 4.976], "HSE06": [3.206, 5.014]}, "what_explains_them_in_r²SCAN+rVV10": {"c_over_a": 1.567, "mean_u": 0.3875, "least_and_most_buckling_of_a_column_A": [0.4, 0.64], "volume_per_cation_site_A3": 22.28, "density_g_per_cm3": 4.442, "by_element": {"Al": {"coordination": 4.0, "bond_A": 1.902, "bader_charge_e": 2.5, "born_charge_11_33_e": [2.58, 2.75], "shift_against_N_pm_per_MV_per_cm": 0.24, "shift_against_N_pm_per_percent_of_strain": 0.93}, "Mg": {"coordination": 4.0, "bond_A": 2.047, "bader_charge_e": 1.69, "born_charge_11_33_e": [1.86, 1.98], "shift_against_N_pm_per_MV_per_cm": 0.27, "shift_against_N_pm_per_percent_of_strain": 1.75}, "Hf": {"coordination": 4.0, "bond_A": 2.033, "bader_charge_e": 2.32, "born_charge_11_33_e": [3.48, 3.88], "shift_against_N_pm_per_MV_per_cm": 0.38, "shift_against_N_pm_per_percent_of_strain": 2.48}, "N": {"coordination": 3.9, "bond_A": 1.928, "bader_charge_e": -2.37, "born_charge_11_33_e": [-2.6, -2.79]}}, "largest_shear_stress_that_the_held_shape_leaves_GPa": 0.4, "effective_polar_frequency_11_33_per_cm": [632, 541], "ions'_part_of_the_permittivity_33": {"linear": 6.1, "between fields of ±1 MV/cm": 6.09}, "with_the_ions_clamped": {"e33_C_per_m2": -0.45, "C33_GPa": 412}, "ions'_part_of_e33_C_per_m2": {"linear": 2.57, "between strains of ±0.5%": 2.57}}}}, "changes": {"from": "AlN with Mg on 12.5% of the cation sites and Hf on 12.5% of the cation sites, stress-free", "the wurtzite phase's static permittivity along c": {"r²SCAN+rVV10": -1.03, "r²SCAN": -0.99, "PBEsol": -1.14, "LDA": -1.22, "HSE06": -1.11, "methods_agree_on_the_sign": "yes"}, "the wurtzite phase's e33, in C/m²": {"r²SCAN+rVV10": -0.31, "r²SCAN": -0.3, "PBEsol": -0.34, "LDA": -0.37, "HSE06": -0.31, "methods_agree_on_the_sign": "yes"}, "the wurtzite phase's d33 with its plane clamped, in pm/V": {"r²SCAN+rVV10": -1.89, "r²SCAN": -1.77, "PBEsol": -2.29, "LDA": -2.43, "HSE06": -1.94, "methods_agree_on_the_sign": "yes"}, "the wurtzite phase's thickness coupling kt², in %": {"r²SCAN+rVV10": -3.6, "r²SCAN": -3.4, "PBEsol": -4.0, "LDA": -4.4, "HSE06": -3.6, "methods_agree_on_the_sign": "yes"}, "the wurtzite phase's C33, in GPa": {"r²SCAN+rVV10": 19, "r²SCAN": 18, "PBEsol": 19, "LDA": 20, "HSE06": 19, "methods_agree_on_the_sign": "yes"}}, "r²SCAN+rVV10_structure_of_the_wurtzite_phase": {"cell_A": [[9.606, 0.0, 0.0], [0.0, 11.093, 0.0], [0.0, 0.0, 10.036]], "fractional_positions": {"Al": "0.0000 0.0018 0.0002; 0.1636 0.2466 0.0002; 0.0013 0.1611 0.2503; 0.1693 0.4040 0.2533; 0.9957 0.9995 0.5017; 0.1639 0.2516 0.5019; 0.0015 0.1641 0.7511; 0.1663 0.4127 0.7514; 0.0065 0.4953 0.9931; 0.0040 0.4975 0.5088; 0.1621 0.7466 0.5136; 0.9956 0.6655 0.7574; 0.1644 0.9213 0.7557; 0.3297 0.0094 0.0046; 0.4974 0.2475 0.0000; 0.3364 0.1727 0.2450; 0.4936 0.4114 0.2543; 0.5030 0.2525 0.5024; 0.3321 0.1692 0.7539; 0.4926 0.4118 0.7461; 0.3254 0.4897 0.9984; 0.5092 0.9258 0.2503; 0.3300 0.4957 0.5049; 0.3313 0.6619 0.7514; 0.5008 0.9239 0.7496; 0.8371 0.2432 0.9954; 0.6731 0.0053 0.5011; 0.8347 0.2431 0.5072; 0.6665 0.1687 0.7495; 0.8393 0.4111 0.7468; 0.8406 0.7569 0.9959; 0.6664 0.6724 0.2573; 0.8288 0.9260 0.2516; 0.6645 0.4990 0.5077; 0.6730 0.6708 0.7454; 0.8367 0.9162 0.7512", "Mg": "0.1632 0.7542 0.9843; 0.1636 0.9240 0.2428; 0.5059 0.7481 0.5100; 0.6729 0.0069 0.9966; 0.6632 0.1627 0.2502; 0.8325 0.7533 0.5005", "Hf": "0.0005 0.6673 0.2466; 0.3313 0.0026 0.4895; 0.4987 0.7583 0.9829; 0.3369 0.6634 0.2541; 0.8301 0.4122 0.2521; 0.6645 0.4952 0.9819", "N": "0.9876 0.0055 0.1871; 0.1650 0.2450 0.1912; 0.0026 0.1670 0.4429; 0.1647 0.4142 0.4434; 0.0007 0.0016 0.6916; 0.1665 0.2491 0.6920; 0.0012 0.1664 0.9395; 0.1650 0.4105 0.9405; 0.0108 0.4888 0.1863; 0.1719 0.7497 0.1891; 0.0104 0.6565 0.4479; 0.1551 0.9072 0.4526; 0.0021 0.4981 0.6972; 0.1651 0.7495 0.7059; 0.9890 0.6559 0.9476; 0.1688 0.9333 0.9424; 0.3461 0.0096 0.1976; 0.4921 0.2584 0.1871; 0.3328 0.1828 0.4375; 0.4994 0.4177 0.4459; 0.3324 0.0039 0.6942; 0.4965 0.2494 0.6919; 0.3307 0.1713 0.9428; 0.4840 0.4096 0.9346; 0.3290 0.4864 0.1906; 0.5088 0.7575 0.1926; 0.3224 0.6604 0.4560; 0.5111 0.9220 0.4413; 0.3302 0.4966 0.6928; 0.4999 0.7511 0.7199; 0.3345 0.6495 0.9422; 0.4861 0.9321 0.9347; 0.6679 0.9926 0.1950; 0.8445 0.2468 0.1852; 0.6668 0.1720 0.4575; 0.8349 0.4126 0.4573; 0.6686 0.0012 0.6953; 0.8373 0.2481 0.6952; 0.6662 0.1849 0.9368; 0.8466 0.4087 0.9411; 0.6520 0.5047 0.1880; 0.8237 0.7553 0.1893; 0.6682 0.6513 0.4386; 0.8340 0.9292 0.4403; 0.6661 0.4973 0.7050; 0.8361 0.7499 0.7028; 0.6802 0.6718 0.9367; 0.8481 0.9137 0.9365"}}, "run_times": ["one phase's search with PET-MAD, and its r²SCAN+rVV10 relaxations in our DFT code, 2 runs (96 atoms): 127 to 232 s each on 8 vCPUs (AMD EPYC, Intel Xeon).", "r²SCAN+rVV10 relaxations and responses to fields and strains, for 1 phase, in our DFT code (96 atoms): 1,374 s on 16 vCPUs (Intel Xeon).", "the phases relaxed again in r²SCAN, in our DFT code, with steps from PET-MAD (96 atoms): 56 s on 8 vCPUs (Intel Xeon).", "r²SCAN relaxations and responses to fields and strains, for 1 phase, in our DFT code (96 atoms): 823 s on 16 vCPUs (Intel Xeon).", "the phases relaxed again in PBEsol, in our DFT code, with steps from PET-MAD (96 atoms): 30 s on 8 vCPUs (Intel Xeon).", "PBEsol relaxations and responses to fields and strains, for 1 phase, in our DFT code (96 atoms): 293 s on 16 vCPUs (AMD EPYC).", "the phases relaxed again in LDA, in our DFT code, with steps from PET-MAD (96 atoms): 41 s on 8 vCPUs (Intel Xeon).", "LDA relaxations and responses to fields and strains, for 1 phase, in our DFT code (96 atoms): 259 s on 16 vCPUs (AMD EPYC).", "HSE06 relaxations and responses to fields and strains, for 1 phase, in our DFT code (96 atoms): 10,813 s on 16 vCPUs (Intel Xeon)."]}